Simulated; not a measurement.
{"formula": "CrZr3Se8", "space_group": "R-3m", "property": "altermagnetism and spin splitting", "method": {"name": "r²SCAN+rVV10", "program": "dft", "known_error": "Its classing of a given order agreed with a second analysis for all 137 antiferromagnets in our tests, so it is as sure as the calculated order and structure."}, "notes": ["These values belong to the calculated collinear order, which may well not be the real one, and another order would have others.", "The remaining notes are on the crystal's structure and ground state.", "Without a U, r²SCAN+rVV10 can turn an insulating sulfide or selenide with moments into a metal, as r²SCAN did GaV₄S₈ in our tests, though most such metals had no gap in HSE06 either.", "r²SCAN+rVV10 can give a metal moments that are too large, or that the real one lacks, and can choose the wrong order."], "caution": "The crystal's structure or ground state is in some doubt; see the notes after the results.", "structure": {"cell": {"a": 7.426, "c": 18.806}, "sites": [["Cr", "3a", 0, 0, 0], ["Zr", "9e", 0.5, 0, 0], ["Se", "6c", 0, 0, 0.2479], ["Se", "18h", 0.1599, 0.8401, 0.082]], "relaxed_in": "r²SCAN+rVV10", "starting_structure": "a calculated one from the Alexandria database"}, "values": {"is_altermagnet": false, "largest_spin_moment_within_a_sphere_μB": 2.83}, "ground_state": {"method": "r²SCAN+rVV10", "program": "dft", "energy_above_hull_meV_per_atom": 72, "magnetic_order": "antiferromagnetic", "kind_of_order_is_decided_in_this_method": false}, "notes_on_the_results": {"notes": ["In the calculated order, spins are parallel out to 7.43 Å, and opposed in all of the Cr–Cr pairs at 7.59 Å and in all at 10.62 Å. The real crystal's pattern can be another.", "It isn't an altermagnet, since a translation takes one spin's atoms to the other's, which makes the two spins' bands the same at every k-point. None of the orders that were searched is one.", "The remaining notes are on the crystal's structure and ground state.", "The crystal's relaxation began in space group C2/m with 12 atoms in the primitive cell, and ended within 0.03 Å of the higher symmetry of space group R-3m.", "The magnetic order is undecided, since the lowest states are too close to rank with confidence.", "The ground state's Fermi level lies about 0.5 eV below a gap of about 0.5 eV, with 2 holes between them for every 24 atoms."]}}